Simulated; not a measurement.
{"material": "I4/mmm In(001) on F-43m CdTe(100)", "family": "metals on semiconductors and insulators", "design": {"substrate": "CdTe", "film": "In", "fit": 1}, "method": "One abrupt interface between two stoichiometric slabs in vacuum, at 0 K, with the film strained to the substrate. Indices are on the axes of each space group's standard setting. Each crystal was relaxed beforehand in r²SCAN+rVV10 in VASP. The learned potential PET-MAD ranked its faces and endings, and with D3 chose the arrangement, and but for magnetic metals and some other magnets set the film's thinning and inner displacements and each slab's far face, which DFT holds as they are. r²SCAN+rVV10 in our DFT code (PAW, 480 eV, dipole correction) relaxed up to 6 Å on each side of the interface, and the same atoms of each slab alone, for up to three pairs of endings. The values are those of the pair with the highest work of separation less the cost of its two cuts, which is the potential's less what the bare slabs gain in DFT. Band edges are those of the unstrained bulk crystals in HSE06, plus any spin–orbit shift from r²SCAN in VASP, lined up by the atoms' potentials in each slab's middle, and followed to the interface along any field there.", "check_against_measurements": {"summary": "The barriers were compared with published measurements on 249 pairs, whatever face was measured and with a pair's two barriers related by its measured gap, and were 0.45 eV off for electrons and 0.53 for holes (root mean square), with the largest misses on wide gaps. Their differences between two substrates under one metal beat predicting none, though for electrons only narrowly without the gaps of over 5 eV, but those between two metals on one substrate didn't: they were 0.44 eV off against 0.38, though 70% of those measured at 0.2 eV or more had the right sign. The works were compared with those of 62 pairs, mostly from liquid drops on ceramics or glass and then raised by 28% (the median by which the solid metals' calculated surface energies exceed their liquids' measured surface tensions), and were 0.76 J/m² too high on average, most of all on nitrides, SiC and diamond, and their differences were worse than predicting none (1.04 against 0.54 J/m²). The dipole is unchecked. Where two metals' barriers were calculated to differ by 0.65 eV or more, the measured difference was typically a third of that, so a ranking of metals is the calculation's, and may not hold in real contacts. The 25 electron barriers that were calculated at 0.6 eV or less, with 1.5 eV or more for holes, were 0.5 eV too low on average. About a fifth of the library was added after this comparison: most of its magnets, ordered alloys and semimetals, every crystal of over 24 atoms, and those with Pr, Nd or a noble gas. Eleven electron barriers with those metals, seven of them Cr's, were then 0.77 eV off, or 0.43 without Cr on BN, which was 2.2 eV too low. Three more were stopped unfinished.", "properties": {"electron barrier": {"bar": "missed, with an error in a change of substrate of 0.63 eV, against a bar of 0.40 and 1.31 for predicting no change", "least_change_taken_as_resolved": "0.65 eV"}, "hole barrier": {"bar": "missed, with an error in a change of substrate of 0.80 eV, against a bar of 0.40 and 1.71 for predicting no change", "least_change_taken_as_resolved": "0.8 eV"}}, "failed": {"a barrier's change between two metals on one substrate": "an error of 0.44 eV, against a bar of 0.40 and 0.38 for predicting no change", "work of separation": "an error in a change of 1.04 J/m², against a bar of 0.45 and 0.54 for predicting no change"}}, "warnings": ["Nothing tests how far the two crystals would react in time, or whether this interface could be grown. Other faces, endings or oxygen contents can give very different values."], "caution": "Some of these results are doubtful; see the notes after them.", "substrate": {"formula": "CdTe", "space_group": "F-43m", "face": "(100)", "cells_in_the_ending": 2, "outer_planes_before_relaxing": "Cd, Te₂ at 1.6 Å", "on_the_relaxed_bare_face": "each element's outermost atom lies at a depth of 0.0 Å for Cd and 0.0 Å for Te", "hse06_gap_eV": 1.29, "r2scan_rvv10_gap_without_spin_orbit_coupling_eV": 1.17, "spin_orbit_coupling_included": true, "bare_ionisation_energy_eV": 5.3, "bare_electron_affinity_eV": 4.01}, "film": {"formula": "In", "space_group": "I4/mmm", "face": "(001)", "cells_in_the_ending": 1, "outer_planes_before_relaxing": "In, In at 2.4 Å", "note": "The lattice lengths are the unstrained crystal's, and the bare levels the strained film's.", "bare_work_function_eV": 4.02}, "fit": "4 cells of In(001) on 2 of CdTe(100), with [010] along [001], in 42.6 Å² and 48 atoms; the film is strained by −1.3% and −1.3% in the plane and +3.1% along its normal", "values": {"electron_barrier_eV": 0.52, "hole_barrier_eV": 0.77, "work_of_separation_J_per_m2": 0.47, "shortest_distance_across_A": 3.04, "interface_dipole_eV": -0.52}, "standard_errors": {"work_of_separation_J_per_m2": 0.11, "electron_barrier_eV": 0.07, "hole_barrier_eV": 0.07, "interface_dipole_eV": 0.4, "shortest_distance_across_A": 0.09}, "definitions": {"electron_barrier_eV": "The substrate's conduction edge less the Fermi level.", "hole_barrier_eV": "The Fermi level less the substrate's valence edge.", "work_of_separation_J_per_m2": "The energy to part the interface into two relaxed slabs, with the film still strained.", "shortest_distance_across_A": "The shortest distance between an atom of the substrate and one of the film.", "interface_dipole_eV": "How far joining raises the film's levels against the substrate's, from where a common vacuum level puts them.", "standard_errors": "Rough allowances for tied endings, a field in a slab, charge in r²SCAN's bands or a semimetal's gap on the k-mesh. They aren't statistical, and leave out the method's own error."}, "search": ["the learned potential PET-MAD, with D3's dispersion, relaxed 32 placings of 2 pairs of endings, and has a work of separation of 0.47 J/m² for this one", "CdTe(100) is made neutral by a partly filled outer plane, and ends, before relaxing and in 2 cells of its face, in Cd, Te₂ at 1.6 Å"], "other_endings": ["in the same DFT with CdTe ending in Te, Cd₂ at 1.6 Å, which ranks 0.03 J/m² behind: electron barrier 0.39 eV, hole barrier 0.90 eV, dipole −1.33 eV and work of separation 0.69 J/m², with a bare ionisation energy of 6.25 eV for CdTe and In–Cd nearest across (its joined cell's furthest atom, of In, moved 3.07 Å; less sure, for a rearranged joined cell and the start of a reaction or of mixing)", "another pair of endings ties with the first, in this ranking or in the potential's alone, so its values could have come first"], "bonding": "shortest distance across 3.04 Å (In–Cd, the film's atom first); contacts within 1.17 times their covalent radii and 0.7 Å of both atoms' shortest: In–Cd 9.4 per nm² at 3.04–3.26 Å, In–Te 4.7 per nm² at 3.12–3.13 Å", "structure": {"cell_A": [[4.615, 4.615, 0.0], [-4.615, 4.615, 0.0], [0.0, 0.0, 46.08]], "symbols": "Cd Te Te Cd Cd Te Te Cd Cd Te Te Cd Cd Te Te Cd Cd Te Te Cd Cd Te Te Cd Cd Te Te Cd In In In In In In In In In In In In In In In In In In In In", "substrate_atoms": 28, "positions_from_the_learned_potential_A": [[-2.31, 6.92, 6.79], [-0.32, 2.31, 6.82], [0.32, 6.92, 6.82], [0.0, 0.0, 8.5], [0.0, 4.62, 8.5], [2.31, 4.6, 10.15], [-2.31, 4.63, 10.15], [-2.31, 6.92, 11.78], [-2.31, 2.31, 11.78], [0.0, 2.31, 13.41], [-0.0, 6.92, 13.41], [-4.62, 4.62, 15.04], [0.0, 4.62, 15.04], [2.31, 4.62, 16.67], [-2.31, 4.62, 16.67], [-2.31, 6.92, 18.3], [-2.31, 2.31, 18.3], [-0.0, 2.31, 19.93], [-0.0, 6.92, 19.93], [-4.62, 4.62, 21.57], [0.0, 4.62, 21.57], [2.3, 4.59, 23.19], [-2.3, 4.59, 23.19], [-2.31, 6.9, 24.82], [2.3, 6.9, 24.81], [-0.01, 2.06, 26.46], [-0.01, 7.16, 26.44], [0.01, 4.61, 27.62], [2.35, 4.49, 39.29], [0.04, 9.1, 36.89], [2.35, 4.49, 34.5], [0.06, 9.15, 32.2], [2.17, 4.55, 29.74], [0.04, 2.18, 39.29], [-2.26, 6.79, 36.89], [0.04, 2.18, 34.5], [-2.27, 6.86, 32.02], [0.0, 1.96, 29.58], [0.04, 6.8, 39.29], [2.35, 6.79, 36.89], [0.04, 6.8, 34.5], [2.33, 6.82, 32.01], [0.01, 7.17, 29.57], [-2.26, 4.49, 39.29], [0.04, 4.49, 36.89], [-2.26, 4.49, 34.5], [0.0, 4.52, 32.1], [-2.17, 4.56, 29.74]], "relaxed_positions_A": [[-2.31, 6.92, 6.79], [-0.32, 2.31, 6.82], [0.32, 6.92, 6.82], [0.0, 0.0, 8.5], [0.0, 4.62, 8.5], [2.31, 4.6, 10.15], [-2.31, 4.63, 10.15], [-2.31, 6.92, 11.78], [-2.31, 2.31, 11.78], [0.0, 2.31, 13.41], [0.0, 6.92, 13.41], [-4.62, 4.62, 15.04], [0.0, 4.62, 15.04], [2.31, 4.62, 16.67], [-2.31, 4.62, 16.67], [-2.31, 6.92, 18.3], [-2.31, 2.31, 18.3], [0.0, 2.31, 19.93], [0.0, 6.92, 19.93], [-4.62, 4.62, 21.57], [0.0, 4.62, 21.57], [2.3, 4.6, 23.18], [-2.3, 4.6, 23.18], [-2.31, 6.91, 24.81], [2.31, 6.91, 24.81], [-0.0, 2.07, 26.43], [-0.0, 7.13, 26.43], [0.0, 4.6, 27.65], [2.35, 4.52, 39.42], [0.04, 9.13, 37.02], [2.35, 4.52, 34.62], [0.03, 9.16, 32.26], [2.19, 4.55, 29.75], [0.04, 2.21, 39.42], [-2.27, 6.82, 37.02], [0.04, 2.21, 34.62], [-2.28, 6.87, 32.03], [0.01, 1.95, 29.55], [0.04, 6.82, 39.42], [2.35, 6.82, 37.02], [0.04, 6.83, 34.62], [2.33, 6.84, 32.03], [0.01, 7.17, 29.55], [-2.27, 4.52, 39.42], [0.04, 4.51, 37.02], [-2.27, 4.52, 34.62], [0.01, 4.54, 32.18], [-2.17, 4.56, 29.76]], "largest_force_eV_per_A": 0.012}, "notes_on_the_results": {"known_limit": "Against measurements of liquid metals on crystals with a gap, this method's works of separation did worse than predicting no change. They are those of ideal, clean faces, and can be many times the measured ones, above all on diamond, SiC and nitrides. Our DFT code often warns that a k-mesh, which is shifted off Γ, lacks the crystal's symmetry. For 107 bulk crystals with that warning, the HSE06 gaps were within 0.1 eV of VASP's. Its effect on the slabs is untested. ", "warnings": ["CdTe's bare levels, and so the dipole, are those of its partly filled plane, and may be far from a real surface's. So may the line-up, where the crystals hardly bond.", "Alone, the slab of CdTe has rearranged, moving an atom of Cd by 1.6 Å. Its bare levels are that slab's, and the work is measured against it.", "The calculated cell of In differs in shape from its measured one by over 5%, so the fit and the strains may not be the real crystal's."]}, "run_times": ["structure search with the learned potential PET-MAD and D3 (48 atoms): 93 s on 16 vCPUs (AMD EPYC).", "r²SCAN+rVV10 potentials and edges of a bulk crystal in our DFT code (2 atoms): 4 s on 16 vCPUs (AMD EPYC).", "HSE06 band edges of a bulk crystal in our DFT code (2 atoms): 9 s on 16 vCPUs (AMD EPYC).", "r²SCAN+rVV10 relaxation of a slab in our DFT code, 5 runs (20 to 48 atoms): 30 to 183 s each on 16 vCPUs (AMD EPYC).", "r²SCAN+rVV10 single point of a slab in our DFT code, 5 runs (20 to 48 atoms): 32 to 157 s each on 16 vCPUs (AMD EPYC, Intel Xeon)."]}